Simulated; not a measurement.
{"formula": "ZrSnF6", "space_group": "P2/c", "property": "Bader charges", "method": {"name": "r²SCAN+rVV10, with Bader's analysis of the density", "program": "our DFT code", "known_error": "In our tests on over 100 crystals, our DFT code's and VASP's mean charges of an element differed by 0.01 e in the median, and by about 0.3 e at most, in perchlorates, where our DFT code's match a calculation with all the electrons."}, "notes": ["A Bader charge is not an oxidation state: in a salt it's usually smaller, and in an alloy it also counts how the atoms share the space.", "Our own script averages the atoms' charges, and gives any maximum of the density on a bond between two like atoms of a non-metal or metalloid to those atoms.", "The values leave out spin–orbit coupling.", "The remaining notes are on the crystal's structure and ground state.", "The gap of a halide in r²SCAN+rVV10 is typically 25 to 35% too narrow, by our tests."], "caution": "The crystal's structure or ground state is in some doubt; see the notes after the results.", "values": {"mean_charges_e": {"Zr": 2.9, "Sn": 1.69, "F": -0.77}, "mean_basin_volumes_Å3": {"Zr": 9.4, "Sn": 19.2, "F": 13.1}}, "structure": {"cell": {"a": 6.614, "b": 5.127, "c": 7.319, "beta": 120.01}, "sites": [["Zr", "2e", 0, 0.0201, 0.25], ["Sn", "2f", 0.5, 0.5294, 0.25], ["F", "4g", 0.1074, 0.1955, 0.0262], ["F", "4g", 0.2351, 0.3075, 0.4157], ["F", "4g", 0.3083, 0.1689, 0.8099]], "relaxed_in": "r²SCAN+rVV10", "starting_structure": "a measured one from the Crystallography Open Database"}, "ground_state": {"method": "r²SCAN+rVV10", "program": "our DFT code", "energy_above_hull_meV_per_atom": 0, "magnetic_order": "none"}, "notes_on_the_results": {"notes": ["The remaining notes are on the crystal's structure and ground state.", "Only estimates put some other structures of this formula higher, so one may still be lower. They rest partly on a stored DFT result in our DFT code's r²SCAN, shifted by a fit to the scale of our DFT code's r²SCAN+rVV10, and partly on a structure that a learned potential relaxed, and DFT didn't."]}, "run_times": {"this_property": ["Our DFT code, r²SCAN+rVV10 single point with Bader charges (16 atoms, 180 k-points): 7 s on 16 vCPUs (AMD EPYC)."]}}